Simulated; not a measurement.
{"formula": "ZnSb", "space_group": "Pbca", "property": "relaxed structure and ground state", "method": {"name": "r²SCAN-L", "program": "VASP 6.6.1", "in_general": "The crystal is relaxed with density functional theory in VASP, a plane-wave PAW code, using r²SCAN-L, a meta-GGA functional that takes the density's Laplacian in place of the orbitals' kinetic energy, with spin. DFT starts from a learned potential's guess (PET-MAD or PET-OMat) where that lies near the starting structure, and from the starting structure too where the guess goes far. A few collinear magnetic orders are tried wherever a moment survives, and the relaxation keeps the starting symmetry unless such an order lowers it. All this is at 0 K, for perfectly ordered crystals, without zero-point energy, spin–orbit coupling, a Hubbard U or long-range dispersion forces. VASP gives the energies, forces and stresses, and our own optimiser moves the atoms and the cell, with the stress corrected for the finite cutoff. With moments it converges badly in VASP at these settings. In our tests on 16 small magnets a tenth of its runs failed, and only four crystals had a result after four or more hours on 16 CPUs. Four elements that it doesn't take here converged in it to energies that seem too low by over 0.1 eV per atom, and a compound could do the same.", "caveats": ["In our tests this functional took one or more elements, which it isn't run on, to energies that seem too low by over 0.1 eV per atom. A compound could do the same."]}, "values": {"volume_Å3_per_atom": 24.02, "density_g_per_cm3": 6.47, "formation_energy_eV_per_atom": -0.066, "band_gap_eV": 0.31, "least_direct_gap_eV": 0.63, "magnetic_order": "none"}, "structure": {"cell": {"a": 6.194, "b": 7.684, "c": 8.074}, "sites": [["Zn", "8c", 0.0399, 0.1055, 0.1269], ["Sb", "8c", 0.1421, 0.5838, 0.8908]], "relaxed_in": "r²SCAN-L", "starting_structure": "a measured one from the Crystallography Open Database", "before_relaxation": {"space_group": "Pbca", "cell": {"a": 6.218, "b": 7.741, "c": 8.115}, "sites": [["Zn", "8c", 0.0461, 0.1115, 0.1327], ["Sb", "8c", 0.142, 0.5841, 0.8917]]}}, "measured": ["Measured at an unlisted temperature: a = 6.218 Å, b = 7.741 Å and c = 8.115 Å (Wyckoff, Crystal Structures, volume 1, 1963; COD 9008882). The relaxed volume is 1.6% smaller. In the measured cell, the relaxed fractional coordinates put every atom within 0.08 Å of its measured place."], "notes_on_the_results": {"notes": ["Relaxed ZnSb: space group Pbca, 16 atoms in the primitive cell, 24.02 Å³ per atom, 6.47 g/cm³", "Neighbours: Zn has 4 Sb at 2.64 to 2.86 Å and 1 Zn at 2.66 Å. Sb has 4 Zn at 2.64 to 2.86 Å and 1 Sb at 2.80 Å.", "Formation energy: −0.066 eV per atom, from hcp Zn (space group P6_3/mmc) and rhombohedral Sb (space group R-3m).", "Magnetism: no moments survive from a start with parallel spins.", "Band gap (r²SCAN-L): 0.31 eV, indirect, from a point near k = (0.43, 0, 0) to a point near k = (0.27, 0.24, 0.12). At their nearest, the two edges' k-points lie 0.27 Å⁻¹ apart. The least direct gap is 0.63 eV, at a point near k = (0.47, 0, 0). Here k is in the reciprocal axes of the conventional cell."]}, "run_times": {"this_calculation": ["VASP, r²SCAN-L single point, 3 runs (16 atoms): from 5.8 min (3×3×3 k-mesh, spin-polarised, light settings) to 24 min (54 k-points) on 16 vCPUs (AMD EPYC), summing to 40 min.", "The learned potential PET-OMat, finite-difference Hessian to precondition DFT's relaxation, 2 runs (16 atoms): 8 to 10 s each on 4 vCPUs (Intel Xeon).", "VASP, r²SCAN-L relaxation, 2 runs (16 atoms): 2.8 h (24 k-points, 24 steps) and 3.5 h (54 k-points, 16 steps) on 16 vCPUs (AMD EPYC).", "VASP, r²SCAN-L single point with band energies (16 atoms, 54 k-points, bands at 203 k-points): 51 min on 16 vCPUs (AMD EPYC).", "Together these used 126 vCPU-hours."]}}